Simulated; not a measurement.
{"formula": "ZrSiTe", "space_group": "P4/nmm", "property": "phonon spectrum", "method": {"name": "harmonic phonons by finite displacements in r²SCAN+rVV10", "program": "The DFT code for the forces and phonopy 4.13 for the interpolation, with our own scripts for the force constants and sums", "known_error": "In our tests on crystals that r²SCAN makes metals without moments, the entropy at 298 K was typically 2% from the measured one and at worst 13% too low (13 crystals), the highest optical frequency at Γ, without any longitudinal shift, typically 4% and at worst 14% (14), and the zone's boundary wasn't tested."}, "notes": ["The force constants are from frozen waves at 12 distinct wavevectors, on a superlattice that is at least 14 Å across. The softest waves were calculated again with more k-points.", "The electrons are smeared by 0.15 eV, which weakens any anomaly that comes from the Fermi surface.", "The sums over the modes are given whether or not the crystal survives to each temperature, and leave out anharmonicity, thermal expansion and the electrons' part.", "The k-points can move a metal's low modes far: in our tests a denser mesh raised one by half in one metal, and made a large imaginary one real in another.", "An instability that the Fermi surface causes between the calculated wavevectors could be missed, as could a weak one to a uniform strain.", "The Debye temperature is that of a Debye spectrum with the same mean frequency, and can lie far from the usual one, which rests on the sound waves.", "The dispersion's lines are in the reciprocal axes of the conventional cell, and run from Γ up to the wave that doubles the primitive cell. A point with * is interpolated, which is least sure for the lowest branches, and can make a real mode imaginary.", "The values leave out spin–orbit coupling."], "structure": {"origin_choice": 2, "cell": {"a": 3.683, "c": 9.877}, "sites": [["Zr", "2c", 0.25, 0.25, 0.2156], ["Si", "2a", 0.75, 0.25, 0], ["Te", "2c", 0.25, 0.25, 0.6485]], "relaxed_in": "r²SCAN+rVV10", "starting_structure": "a measured one from the Crystallography Open Database"}, "values": {"has_imaginary_modes": false, "highest_frequency_cm-1": 340, "optical_frequencies_at_gamma_cm-1": [74, 74, 105, 149, 151, 151, 199, 199, 219, 219, 231, 252, 252, 310, 336], "frequencies_at_zone_boundary_cm-1": {"Z": [29, 29, 31, 66, 66, 89, 153, 153, 159, 198, 198, 218, 218, 224, 251, 251, 312, 340], "X": [89, 89, 117, 117, 128, 128, 171, 171, 185, 185, 217, 217, 267, 267, 296, 296, 329, 329], "R": [91, 91, 117, 117, 124, 124, 171, 171, 185, 185, 218, 218, 267, 267, 296, 296, 328, 328], "A": [107, 107, 114, 114, 117, 117, 179, 179, 206, 206, 207, 207, 217, 217, 302, 302, 314, 314], "M": [108, 108, 109, 109, 122, 122, 179, 179, 205, 205, 206, 206, 219, 219, 301, 301, 314, 314]}, "dispersion_cm-1": {"(ζ, 0, 0)": {"ζ = 0": [0, 0, 0, 74, 74, 105, 149, 151, 151, 199, 199, 219, 219, 231, 252, 252, 311, 336], "ζ = 1/8*": [31, 41, 59, 80, 81, 102, 154, 155, 166, 197, 201, 216, 222, 233, 262, 268, 311, 334], "ζ = 1/4": [69, 78, 90, 91, 95, 110, 163, 167, 187, 191, 206, 207, 231, 250, 278, 295, 315, 332], "ζ = 3/8*": [88, 89, 106, 108, 110, 131, 166, 179, 181, 188, 210, 214, 247, 275, 281, 305, 322, 332], "ζ = 1/2": [89, 89, 117, 117, 128, 128, 171, 171, 185, 185, 217, 217, 267, 267, 296, 296, 329, 329]}, "(ζ, ζ, 0)": {"ζ = 0": [0, 0, 0, 74, 74, 105, 149, 151, 151, 199, 199, 219, 219, 231, 252, 252, 311, 336], "ζ = 1/8*": [46, 51, 82, 85, 87, 101, 157, 161, 172, 198, 201, 212, 219, 243, 269, 276, 312, 333], "ζ = 1/4": [85, 86, 93, 104, 111, 135, 160, 177, 193, 194, 200, 206, 217, 276, 284, 284, 310, 329], "ζ = 3/8*": [99, 100, 104, 117, 122, 135, 162, 182, 194, 208, 210, 212, 213, 232, 296, 304, 311, 318], "ζ = 1/2": [108, 108, 109, 109, 122, 122, 179, 179, 205, 205, 206, 206, 219, 219, 301, 301, 314, 314]}, "(0, 0, ζ)": {"ζ = 0": [0, 0, 0, 74, 74, 105, 149, 151, 151, 199, 199, 219, 219, 231, 252, 252, 311, 336], "ζ = 1/8*": [10, 10, 11, 73, 73, 103, 150, 151, 151, 199, 199, 219, 219, 230, 252, 252, 311, 337], "ζ = 1/4*": [19, 19, 20, 71, 71, 97, 152, 152, 154, 198, 198, 219, 219, 228, 251, 251, 311, 338], "ζ = 3/8*": [26, 26, 28, 67, 67, 92, 152, 152, 158, 198, 198, 218, 218, 225, 251, 251, 312, 339], "ζ = 1/2": [29, 29, 31, 66, 66, 89, 153, 153, 159, 198, 198, 218, 218, 224, 251, 251, 312, 340]}}, "density_of_states": {"bin_width_cm-1": 20, "percent_of_modes": [0, 1, 1, 3, 11, 10, 7, 2, 9, 9, 15, 4, 3, 5, 6, 8, 6]}, "mean_frequency_cm-1": 191, "mean_frequency_by_element_cm-1": {"Zr": 182, "Si": 272, "Te": 120}, "debye_temperature_of_the_mean_frequency_K": 367, "widest_gap_cm-1": 9, "branch_groups": [{"branches": 6, "range_cm-1": [0, 140], "kinetic_energy_percent": {"Te": 79, "Zr": 19}}, {"branches": 12, "range_cm-1": [149, 340], "kinetic_energy_percent": {"Si": 49, "Zr": 40, "Te": 11}}], "zero_point_energy_meV_per_atom": 35.6, "vibrational_free_energy_meV_per_atom": {"50 K": 35, "100 K": 32, "200 K": 16, "298 K": -11, "600 K": -135, "1000 K": -359}, "vibrational_entropy_J_per_K_mol_atoms": {"50 K": 2.5, "100 K": 9.2, "200 K": 21.7, "298 K": 30.5, "600 K": 47.2, "1000 K": 59.8}, "isochoric_heat_capacity_J_per_K_mol_atoms": {"50 K": 5.7, "100 K": 14.1, "200 K": 21.0, "298 K": 23.0, "600 K": 24.4, "1000 K": 24.8}, "isochoric_specific_heat_at_298_K_J_per_g_K": 0.28, "mean_on_site_force_constant_N_per_m": {"Zr": 193, "Si": 127, "Te": 121}, "rms_displacement_along_one_axis_at_298_K_Å": {"Zr": 0.069, "Si": 0.077, "Te": 0.078}, "rms_displacement_along_one_axis_at_0_K_Å": {"Zr": 0.034, "Si": 0.049, "Te": 0.035}, "rms_displacement_by_axis_at_298_K_Å": {"Zr": {"c": 0.076, "perpendicular to c": 0.065}, "Si": {"c": 0.08, "perpendicular to c": 0.076}, "Te": {"c": 0.089, "perpendicular to c": 0.072}}}, "ground_state": {"method": "r²SCAN+rVV10", "program": "dft", "energy_above_hull_meV_per_atom": 0, "magnetic_order": "none"}, "notes_on_the_results": {"notes": ["The zone's boundary is listed only where a wave doubles the cell. The softest mode there has 48% of its kinetic energy on Te, 40% on Zr and 12% on Si, and moves the atoms mostly perpendicular to c."]}, "run_times": {"this_property": ["r²SCAN+rVV10 single point (6 atoms, 1,024 k-points): 16 s on 4 vCPUs (AMD EPYC).", "r²SCAN+rVV10 single point, 41 runs: from 15 s (6 atoms, 3,072 k-points) to 1.8 min (24 atoms, 256 k-points) on 16 vCPUs (AMD EPYC), summing to 44 min.", "phonopy, phonon spectrum and thermal properties from given force constants (6 atoms): 2 s on 4 vCPUs (AMD EPYC).", "phonopy, phonon density of states from given force constants (6 atoms): 2 s on 4 vCPUs (AMD EPYC).", "phonopy, phonon dispersion from given force constants (6 atoms): 1 s on 4 vCPUs (AMD EPYC).", "Together these used 12 vCPU-hours."]}}